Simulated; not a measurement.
{"title": "Co-reactant's ligand exchange, on α-cristobalite SiO₂(101) with 4.9 single silanols per nm²: first SiMe₂Cl₂ binds at O–H and loses Cl as HCl; and in this step H₂O replaces the grafted group's Cl with OH, releasing HCl", "sort": "co-reactant's ligand exchange", "process": "Steps of this sort occur in a co-reactant's half-cycle of atomic layer deposition. These molecules and this surface are one of many combinations that were calculated for comparison, and need not be a working process.", "equation": "O–SiMe₂Cl* + H₂O → O–SiMe₂(OH)* + HCl", "notation": "A star marks what is bound to the surface. The atoms before a grafted atom count the surface's hydrogens that its ligands have taken, and it may be bonded to more. Me is methyl.", "surface": "α-cristobalite SiO₂(101) with 4.9 single silanols per nm², carrying the product of O–H* + SiMe₂Cl₂ → O–SiMe₂Cl* + HCl. Its Si atom is bonded to one O of the face's own", "molecules": ["SiMe₂Cl₂, dichlorodimethylsilane", "H₂O, water", "HCl, hydrogen chloride"], "series": [{"series": "on several surfaces: first SiMe₂Cl₂ binds at X–H and loses Cl as HCl; and in this step H₂O replaces the grafted group's Cl with OH, releasing HCl", "what_changes": "the surface", "here": "α-cristobalite SiO₂(101) with 4.9 single silanols per nm²"}, {"series": "on α-cristobalite SiO₂(101) with 4.9 single silanols per nm²: first SiMe₂L₂ binds at O–H and loses L as HL; and in this step H₂O replaces the grafted group's L with OH, releasing HL", "what_changes": "the ligand L", "here": "Cl"}, {"series": "on α-cristobalite SiO₂(101) with 4.9 single silanols per nm²: first a precursor of Si binds at O–H and loses Cl as HCl; and in this step H₂O replaces the grafted group's Cl with OH, releasing HCl", "what_changes": "the rest of the precursor", "here": "SiMe₂Cl₂"}, {"series": "on α-cristobalite SiO₂(101) with 4.9 single silanols per nm²: first SiMe₂Cl₂ binds at O–H and loses Cl as HCl; and in this step H₂O replaces the grafted group's L with OH, releasing HL", "what_changes": "which ligand L reacts", "here": "Cl"}, {"series": "on α-cristobalite SiO₂(101) with 4.9 single silanols per nm²: first SiMe₂Cl₂ binds at O–H and loses Cl as HCl; and in this step HY replaces the grafted group's Cl with Y, releasing HCl", "what_changes": "the molecule HY", "here": "H₂O"}, {"series": "on α-cristobalite SiO₂(101) with 4.9 single silanols per nm²: first SiMe₂Cl₂ binds at O–H and loses Cl as HCl; and in this step H₂O replaces the grafted group's Cl with OH, releasing HCl, with or without a helper, whose own adsorption counts in energies from the gas", "what_changes": "the helping molecule", "here": "none"}], "method": {"slab": "The slab was cut from the bulk crystal, with two sheets of tetrahedra. Its lowest layers are held at the bulk's places, and their cut bonds are capped with H. Its top was annealed with the learned potential PET-MAD-S 1.6, and r²SCAN+rVV10 then chose among several forms. The cell has r²SCAN+rVV10's own lattice constants. For this record DFT relaxed all but the 40 held atoms of the slab's 121 (Si₃₃C₂H₂₁O₆₄Cl), in a periodic cell of 12.86 by 12.86 Å at 99° (1.63 nm²) that is 27.5 Å high. Any DFT that went into making the slab beforehand, as for its lattice constants, was done in our DFT code, another plane-wave PAW code.", "dft": "Plane-wave PAW DFT in VASP 6.6.1, with a cutoff of 500 eV, the Γ point alone, Gaussian smearing of 0.01 eV and a dipole correction. Each gas is one molecule in a box, at the same cutoff. The PAW datasets are VASP's C_GW_new, Cl_h, H_GW, O_GW_new and Si, whose projectors are applied in real space on slabs. Structures were converged on r²SCAN+rVV10's own forces, to 0.03 eV/Å unless a doubt says otherwise, by our optimiser, in which a learned potential only chooses the next point. Each energy is then a single point from a fresh start, with its total moment held at a whole number. Where a closed shell on a slab had orbitals that polarise easily, or a narrow gap, a start with opposed moments was tried too, and a triplet if that won, if the gap was narrow or, in r²SCAN+rVV10, if one atom had filled and empty levels close together. A molecule with a small gap was tried at other total moments. Other methods began from r²SCAN+rVV10's moments, and on a slab kept an open shell's total. The lowest state is given, and that search can miss a lower one. The values in HSE06-D3(BJ), rev-vdW-DF2 and RPBE are such single points on r²SCAN+rVV10's structures, and not those methods' own minima or saddles. RPBE has no dispersion term, so can put a state that dispersion binds, as it does a large adsorbed molecule, far too high. Short launches in RPBE start each run, seed its spins, and print the charges of r²SCAN+rVV10's orbitals, which they then hold still. Their energies and forces, of which VASP can warn, aren't used.", "search": "Paths were searched with the potential PET-MAD (PET-MAD-S 1.6, learned from r²SCAN without spin), with D3(BJ) added. From 3 choices of reacting atoms it relaxed 202 poses with the bonds half made, tried to climb from 32 of them to saddles, and drove the bonds from 20 other starts, and found 23 paths, repeats included. The choices were of these sorts: at the grafted Si, with the molecule's hydrogen going straight to the Cl; at the grafted Si, with the molecule's proton passed on by an OH bonded to one Si. A second learned potential made 165 further searches for saddles and relaxed 200 poses of the adsorbed gas. 5 of the lowest paths were then tried in DFT. The record gives one that runs downhill from the gas if there is one, and otherwise the lowest, preferring those without side reactions. Each saddle has a negative curvature in DFT, and was followed down on both sides. A lower path, or another reaction altogether, may exist. Any barrier between the gas and the path's start wasn't searched for in DFT.", "clusters": "A value “on a cluster” is the slab's in HSE06-D3(BJ), plus the named method's less HSE06-D3(BJ)'s on C2H13ClO3Si2, which is cut from each structure around the reacting atoms, with H on its 4 cut bonds. A gas is its own cluster. Those runs are PySCF's, all-electron and scalar-relativistic (X2C), with density fitting and no counterpoise correction. The functionals are in x2c-TZVPPall with added diffuse functions, and the VV10 and rVV10 terms are evaluated on densities that were converged without them. CCSD(T) is on restricted Hartree–Fock orbitals in x2c-TZVPPall, with a frozen core, and without the empty natural orbitals that MP2 and HSE06 hardly fill. MP2 adds those orbitals and the step to x2c-QZVPPall with diffuse functions, without extrapolating. Whatever the cluster leaves out, such as most of a molecule's binding by dispersion, stays the hybrid's. As a test of the cut, the change from r²SCAN+rVV10 to HSE06-D3(BJ) in the barrier differs by 0.01 eV between cluster and slab, or 1% of that value. In six other cases, ωB97M-V's values on a cluster lay a mean 0.07 eV (6%) from its values on the whole slab in our DFT code, mostly binding more, and 0.19 eV (25%) for one adsorption.", "zero_point_terms": "They are harmonic, from the vibrations of 17 atoms at and around the reacting bonds, with all the others held. Each is for r²SCAN+rVV10's own states, and needn't suit a method whose value is between others. DFT's are from central differences of 0.03 Å, which soften the turning of an X–H, so that a free H₂'s or HF's reads up to about 200i cm⁻¹. "}, "known_errors": ["This sort of step missed our check against measurements. Against 4 measured apparent activation energies, of silanes with silica's OH and of water with Al–CH₃, with zero-point terms added, r²SCAN+rVV10 was off by 0.27 eV on average (31% of their mean size), and too low in 2. On the same structures the error was 0.26 eV (30%) in HSE06-D3(BJ), 0.28 eV (33%) in rev-vdW-DF2, 0.48 eV (56%) in RPBE. Of 5 differences over 0.3 eV between those cases, r²SCAN+rVV10 had the right sign in 3, and was off by 0.45 eV (55%) on average. One reference was measured in supercritical CO₂, and one is our slope through two measured rates. No barrier of a metal precursor, or on a nitride, was checked. As a rough test of energies, one molecule's ligand exchanges in r²SCAN+rVV10 released this share of a whole cycle's measured heat, which includes the film's condensation: 72% for Al₂O₃. These checks, and any counts of repeated searches, are from calculations in our DFT code, another code. On our DFT code's structures for 81 cases, VASP's barriers and energies differed from that code's by a mean 0.016 eV in r²SCAN+rVV10 (1.4% of their mean size), by 0.009 eV or less in HSE06-D3(BJ) and RPBE (under 1%), and by 0.031 eV in rev-vdW-DF2 (3%). In the 38 quickest of 64 cases that were repeated whole, r²SCAN+rVV10's values differed by a median 0.013 eV (1%). But three of those searches ended with another path or site, and had values up to fourfold, or 1.5 eV, apart.", "In 97 random steps of this kind, searched with one potential, a second search with twice the tries found a path more than 0.1 eV lower, or one with no barrier, in 16, where barriers averaged 0.9 eV. Three slower ones hadn't ended, and neither search can find a mechanism that wasn't among its routes.", "In our DFT code, a finer k-mesh moved barriers and reaction energies by under 0.01 eV on average (under 1%), and by 0.17 eV at most.", "Energies are electronic ones, extrapolated to no smearing, with no zero-point, thermal or entropy terms and no spin–orbit coupling. They hold for this slab and coverage, and the slab's size wasn't varied for this case."], "doubts": ["Some of these results are doubtful; see the notes after them."], "reacting_bonds": {"site_and_mechanism": "at the grafted Si, with the molecule's proton passed on by an OH bonded to one Si", "bonds_to_form": ["Si112–O122", "H123–O104", "H108–Cl121"], "bonds_to_break": ["O122–H123", "O104–H108", "Si112–Cl121"]}, "outcome": "One saddle was found on the path.", "values": [{"quantity": "barrier", "definition": "The energy of the saddle less that of the adsorbed complex. The path itself starts 0.46 eV above the latter, and no barrier between those two was calculated.", "eV": {"r²SCAN+rVV10": 1.01, "CCSD(T) on a cluster": 1.14, "HSE06-D3(BJ)": 1.11, "rev-vdW-DF2": 1.02, "RPBE": 1.26, "ωB97M-V on a cluster": 1.09}, "agreement": "The slab's 3 methods with dispersion span 0.10 eV, or 10% of r²SCAN+rVV10's value.", "zero_point_term_to_add_eV": {"r²SCAN+rVV10": 0.03}}, {"quantity": "saddle's energy from the gas", "definition": "The energy of the saddle less that of the reactants apart. It's negative where the saddle lies below the gas's level.", "eV": {"r²SCAN+rVV10": 0.26, "CCSD(T) on a cluster": 0.44, "HSE06-D3(BJ)": 0.38, "rev-vdW-DF2": 0.31, "RPBE": 0.92, "ωB97M-V on a cluster": 0.37}, "agreement": "The slab's 3 methods with dispersion agree on the sign, and span 0.12 eV, or 46% of r²SCAN+rVV10's value. RPBE, without dispersion, has the same sign as r²SCAN+rVV10.", "zero_point_term_to_add_eV": {"r²SCAN+rVV10": 0.14}}, {"quantity": "reverse barrier", "definition": "The energy of the saddle less that of the path's end.", "eV": {"r²SCAN+rVV10": 0.95, "CCSD(T) on a cluster": 1.03, "HSE06-D3(BJ)": 0.99, "rev-vdW-DF2": 0.94, "RPBE": 1.11, "ωB97M-V on a cluster": 0.95}, "agreement": "The slab's 3 methods with dispersion span 0.05 eV, or 5% of r²SCAN+rVV10's value.", "zero_point_term_to_add_eV": {"r²SCAN+rVV10": 0.1}}, {"quantity": "adsorption energy", "definition": "The energy of the adsorbed complex less that of the reactants apart. It's negative where the gas binds, before it reacts. Only places near the reacting sites were searched.", "eV": {"r²SCAN+rVV10": -0.75, "CCSD(T) on a cluster": -0.7, "HSE06-D3(BJ)": -0.73, "rev-vdW-DF2": -0.71, "RPBE": -0.34, "ωB97M-V on a cluster": -0.71}, "agreement": "The slab's 3 methods with dispersion agree on the sign, and span 0.04 eV, or 5% of r²SCAN+rVV10's value. RPBE, without dispersion, has the same sign as r²SCAN+rVV10.", "zero_point_term_to_add_eV": {"r²SCAN+rVV10": 0.11}}, {"quantity": "reaction energy", "definition": "The energy of the products apart less that of the reactants apart. It's negative where the step releases energy. The surface after was relaxed from this path's end, and may not be in its lowest form.", "eV": {"r²SCAN+rVV10": -0.2, "CCSD(T) on a cluster": -0.18, "HSE06-D3(BJ)": -0.11, "rev-vdW-DF2": -0.15, "RPBE": -0.06, "ωB97M-V on a cluster": -0.15}, "agreement": "The slab's 3 methods with dispersion agree on the sign, and span 0.09 eV, or 45% of r²SCAN+rVV10's value. RPBE, without dispersion, has the same sign as r²SCAN+rVV10.", "zero_point_term_to_add_eV": {"r²SCAN+rVV10": -0.02}}, {"quantity": "reaction energy before anything leaves", "definition": "The energy of the path's end less that of the reactants apart.", "eV": {"r²SCAN+rVV10": -0.69, "CCSD(T) on a cluster": -0.59, "HSE06-D3(BJ)": -0.61, "rev-vdW-DF2": -0.63, "RPBE": -0.2, "ωB97M-V on a cluster": -0.57}, "agreement": "The slab's 3 methods with dispersion agree on the sign, and span 0.08 eV, or 12% of r²SCAN+rVV10's value. RPBE, without dispersion, has the same sign as r²SCAN+rVV10.", "zero_point_term_to_add_eV": {"r²SCAN+rVV10": 0.04}}, {"quantity": "desorption energy of what leaves", "definition": "The energy of the products apart less that of the path's end. It includes the surface's relaxation afterwards, and no barrier to it was searched for.", "eV": {"r²SCAN+rVV10": 0.49, "CCSD(T) on a cluster": 0.41, "HSE06-D3(BJ)": 0.5, "rev-vdW-DF2": 0.47, "RPBE": 0.13, "ωB97M-V on a cluster": 0.43}, "agreement": "The slab's 3 methods with dispersion agree on the sign, and span 0.03 eV, or 6% of r²SCAN+rVV10's value. RPBE, without dispersion, has the same sign as r²SCAN+rVV10.", "zero_point_term_to_add_eV": {"r²SCAN+rVV10": -0.06}}], "rate_constants": {"about": "log₁₀ of rates in s⁻¹ over one saddle at one site, by harmonic transition-state theory. Each takes its method's energies, and r²SCAN+rVV10's quantum vibrations of the atoms that the zero-point terms cover, with those under 50 cm⁻¹ raised to that. The spread is that of the methods with dispersion. It isn't the whole error, since tunnelling, other paths, anharmonic motion and the other atoms' entropy are left out. None is given where a barrier is too low for the theory, or from a molecule that the method binds by under 3kT. They haven't been checked against measurements, and aren't rates of growth or etching.", "tables": [{"of": "From the gas over the saddle. It's for a free site and an ideal gas at 1 Torr, and holds while adsorbed molecules mostly desorb again. None is given where they would mostly fill the site.", "rates": [{"celsius": 100, "log10_per_second": {"r²SCAN+rVV10": -3.9, "CCSD(T) on a cluster": -6.4, "HSE06-D3(BJ)": -5.7, "rev-vdW-DF2": -4.7, "RPBE": -12.8, "ωB97M-V on a cluster": -5.5}, "spread_in_decades": 2.5}, {"celsius": 200, "log10_per_second": {"r²SCAN+rVV10": -3.0, "CCSD(T) on a cluster": -4.9, "HSE06-D3(BJ)": -4.3, "rev-vdW-DF2": -3.6, "RPBE": -10.0, "ωB97M-V on a cluster": -4.2}, "spread_in_decades": 1.9}, {"celsius": 300, "log10_per_second": {"r²SCAN+rVV10": -2.4, "CCSD(T) on a cluster": -3.9, "HSE06-D3(BJ)": -3.5, "rev-vdW-DF2": -2.9, "RPBE": -8.2, "ωB97M-V on a cluster": -3.4}, "spread_in_decades": 1.5}, {"celsius": 400, "log10_per_second": {"r²SCAN+rVV10": -1.9, "CCSD(T) on a cluster": -3.3, "HSE06-D3(BJ)": -2.9, "rev-vdW-DF2": -2.3, "RPBE": -6.8, "ωB97M-V on a cluster": -2.8}, "spread_in_decades": 1.4}]}, {"of": "From the adsorbed complex over the saddle. The molecule can desorb instead, so this doesn't rank gases by how readily they react.", "rates": [{"celsius": 100, "log10_per_second": {"r²SCAN+rVV10": -2.7, "CCSD(T) on a cluster": -4.5, "HSE06-D3(BJ)": -4.1, "rev-vdW-DF2": -2.9, "RPBE": -6.1, "ωB97M-V on a cluster": -3.8}, "spread_in_decades": 1.8}, {"celsius": 200, "log10_per_second": {"r²SCAN+rVV10": 0.1, "CCSD(T) on a cluster": -1.3, "HSE06-D3(BJ)": -1.0, "rev-vdW-DF2": 0.0, "RPBE": -2.5, "ωB97M-V on a cluster": -0.7}, "spread_in_decades": 1.4}, {"celsius": 300, "log10_per_second": {"r²SCAN+rVV10": 2.0, "CCSD(T) on a cluster": 0.8, "HSE06-D3(BJ)": 1.1, "rev-vdW-DF2": 1.9, "RPBE": -0.2, "ωB97M-V on a cluster": 1.3}, "spread_in_decades": 1.2}, {"celsius": 400, "log10_per_second": {"r²SCAN+rVV10": 3.3, "CCSD(T) on a cluster": 2.3, "HSE06-D3(BJ)": 2.5, "rev-vdW-DF2": 3.2, "RPBE": 1.4, "ωB97M-V on a cluster": 2.7}, "spread_in_decades": 1.0}]}, {"of": "Backwards from the path's end over the saddle. The molecule can desorb instead, so this doesn't rank gases by how readily they react.", "rates": [{"celsius": 100, "log10_per_second": {"r²SCAN+rVV10": -2.6, "CCSD(T) on a cluster": -3.6, "HSE06-D3(BJ)": -3.1, "rev-vdW-DF2": -2.4, "RPBE": null, "ωB97M-V on a cluster": -2.5}, "spread_in_decades": 1.2}, {"celsius": 200, "log10_per_second": {"r²SCAN+rVV10": 0.4, "CCSD(T) on a cluster": -0.4, "HSE06-D3(BJ)": 0.0, "rev-vdW-DF2": 0.5, "RPBE": null, "ωB97M-V on a cluster": 0.5}, "spread_in_decades": 0.9}, {"celsius": 300, "log10_per_second": {"r²SCAN+rVV10": 2.4, "CCSD(T) on a cluster": 1.7, "HSE06-D3(BJ)": 2.0, "rev-vdW-DF2": 2.4, "RPBE": null, "ωB97M-V on a cluster": 2.4}, "spread_in_decades": 0.7}, {"celsius": 400, "log10_per_second": {"r²SCAN+rVV10": 3.7, "CCSD(T) on a cluster": 3.1, "HSE06-D3(BJ)": 3.4, "rev-vdW-DF2": 3.8, "RPBE": null, "ωB97M-V on a cluster": 3.8}, "spread_in_decades": 0.7}]}]}, "notes": ["A separate search over sites and conformers found no product of this equation alone that lies more than 0.05 eV below this path's.", "HSE06-D3(BJ)'s exact exchange is on VASP's coarser grid (PRECFOCK = Fast). "], "states": {"about": "All of these are r²SCAN+rVV10's, unless a key names another method. An atom's number is its place in the cell, and a bonded neighbour is any atom within about 1.3 times the sum of the covalent radii, which at a saddle can be a mere contact. Energies count from the surface before the step, with any arriving gas far away. An imaginary wavenumber is from DFT's curvature along a direction that the optimiser's model gave, so its size is roughly a lower limit. Stiff vibrations are the harmonic ones above 1300 cm⁻¹, of the atoms around the reacting bonds alone. A slab's gap and edges are those of the whole thin slab at its k-points, surface states and underside included, so they aren't the material's own. Where a molecule has no bound empty level, its LUMO is a state of its box. The dipole is the whole cell's, and is positive where its positive end is on top. Bader's charges are from VASP's smooth valence density, in basins that critic2 found, and in tests lay up to 0.23 e from those of our DFT code (about 6% of Si's, and 10% of H's). ", "in_order": [{"state": "the surface before the step", "is": "a minimum", "lengths_Å": {"H108–Cl121": 2.39, "O104–H108": 0.96, "Si112–Cl121": 2.11}, "bonded_neighbours_Å": {"O104": "H108 0.96, Si81 1.62", "H108": "O104 0.96", "Si112": "O98 1.63, C117 1.84, C113 1.84, Cl121 2.11", "Cl121": "Si112 2.11"}, "bader_charges_e": {"O104": -1.49, "H108": 0.68, "Si112": 2.91, "Cl121": -0.76}, "gap_eV": {"r²SCAN+rVV10": 6.53, "HSE06-D3(BJ)": 7.33}, "band_edges_from_the_vacuum_eV": {"r²SCAN+rVV10": {"highest_filled": -7.8, "lowest_empty": -1.27}, "HSE06-D3(BJ)": {"highest_filled": -8.48, "lowest_empty": -1.14}}, "dipole_e_Å": 0.19}, {"state": "the arriving gas", "is": "a molecule of H₂O", "lengths_Å": {"O122–H123": 0.96}, "stiff_vibrations_per_cm": [1629, 3778, 3882], "bonded_neighbours_Å": {"O122": "H123 0.96, H124 0.96", "H123": "O122 0.96"}, "bader_charges_e": {"O122": -1.25, "H123": 0.62}, "homo_lumo_gap_eV": {"r²SCAN+rVV10": 7.19, "HSE06-D3(BJ)": 7.95}}, {"state": "the adsorbed complex", "is": "a minimum off the path, the lowest that was found with the gas whole, which may lie at another site", "energy_eV": -0.75, "lengths_Å": {"O122–H123": 0.97, "O122–H101": 1.6, "H123–O104": 1.89}, "bonded_neighbours_Å": {"H101": "O97 1.00", "O104": "H108 0.97, Si81 1.63", "O122": "H124 0.97, H123 0.97", "H123": "O122 0.97"}, "bader_charges_e": {"H101": 0.71, "O104": -1.45, "O122": -1.34, "H123": 0.69, "sum over the atoms from the gas": 0.02}, "gap_eV": {"r²SCAN+rVV10": 6.26, "HSE06-D3(BJ)": 7.35}, "dipole_e_Å": 0.09}, {"state": "the path's start", "is": "a minimum", "energy_eV": -0.29, "lengths_Å": {"Si112–O122": 4.27, "H123–O104": 2.09, "H108–Cl121": 2.4, "O122–H123": 0.97, "O104–H108": 0.97, "Si112–Cl121": 2.11}}, {"state": "the saddle", "is": "a saddle", "energy_eV": 0.26, "lengths_Å": {"Si112–O122": 1.94, "H123–O104": 1.61, "H108–Cl121": 2.16, "O122–H123": 1.0, "O104–H108": 0.98, "Si112–Cl121": 2.38}, "angles_deg": {"H123–O122–Si112": 119, "Cl121–Si112–O122": 78, "O122–H123–O104": 173, "H108–O104–H123": 85, "O104–H108–Cl121": 142, "Si112–Cl121–H108": 103}, "bonded_neighbours_Å": {"O104": "H108 0.98, Si81 1.63", "H108": "O104 0.98", "Si112": "O98 1.65, O122 1.94, C113 1.88, C117 1.89, Cl121 2.38", "Cl121": "Si112 2.38", "O122": "H124 0.97, H123 1.00, Si112 1.94", "H123": "O122 1.00"}, "bader_charges_e": {"O104": -1.47, "H108": 0.66, "Si112": 2.93, "Cl121": -0.74, "O122": -1.42, "H123": 0.71}, "gap_eV": {"r²SCAN+rVV10": 5.32, "HSE06-D3(BJ)": 6.07}, "dipole_e_Å": -0.13}, {"state": "the path's end", "is": "a minimum", "energy_eV": -0.69, "lengths_Å": {"Si112–O122": 1.66, "H123–O104": 1.0, "H108–Cl121": 1.33, "O122–H123": 1.64, "O104–H108": 1.67, "Si112–Cl121": 4.6}, "bonded_neighbours_Å": {"O104": "H123 1.00, Si81 1.62", "H108": "Cl121 1.33", "Si112": "O98 1.66, O122 1.66, C113 1.84, C117 1.85", "Cl121": "H108 1.33", "O122": "H124 0.97, Si112 1.66", "H123": "O104 1.00"}, "bader_charges_e": {"O104": -1.5, "H108": 0.43, "Si112": 3.0, "Cl121": -0.46, "O122": -1.5, "H123": 0.71}, "gap_eV": {"r²SCAN+rVV10": 6.18, "HSE06-D3(BJ)": 7.03}, "dipole_e_Å": -0.04}, {"state": "the surface after the step", "is": "a minimum", "lengths_Å": {"Si112–O122": 1.65, "H123–O104": 0.98, "O122–H123": 1.7}, "bonded_neighbours_Å": {"O104": "H123 0.98, Si81 1.60", "Si112": "O122 1.65, O98 1.66, C113 1.85, C117 1.85", "O122": "H124 0.97, Si112 1.65", "H123": "O104 0.98"}, "bader_charges_e": {"O104": -1.52, "Si112": 3.0, "O122": -1.5, "H123": 0.71}, "gap_eV": {"r²SCAN+rVV10": 6.28, "HSE06-D3(BJ)": 7.13}, "band_edges_from_the_vacuum_eV": {"r²SCAN+rVV10": {"highest_filled": -7.67, "lowest_empty": -1.39}, "HSE06-D3(BJ)": {"highest_filled": -8.37, "lowest_empty": -1.24}}, "dipole_e_Å": 0.08}, {"state": "the leaving gas", "is": "a molecule of HCl", "lengths_Å": {"H108–Cl121": 1.28}, "stiff_vibrations_per_cm": [2972], "bonded_neighbours_Å": {"H108": "Cl121 1.28", "Cl121": "H108 1.28"}, "bader_charges_e": {"H108": 0.29, "Cl121": -0.29}, "homo_lumo_gap_eV": {"r²SCAN+rVV10": 7.8, "HSE06-D3(BJ)": 8.31}}]}, "structures": {"about": "Positions in Å of the reacting groups and the atoms that hold them, with the vacuum along +z. The slab is periodic in its plane, so two bonded atoms may be printed a cell apart. The minima and saddles are r²SCAN+rVV10's.", "the path's start": "Si81 5.07 12.34 12.81; O98 1.25 11.26 13.81; O104 4.89 11.69 14.28; H108 4.11 11.97 14.79; Si112 0.96 11.13 15.41; C113 -0.76 11.65 15.80; C117 1.45 9.49 16.07; Cl121 2.27 12.58 16.20; O122 4.82 9.52 16.28; H123 5.17 10.27 15.78; H124 4.74 8.84 15.59", "the saddle": "Si81 5.15 12.31 12.80; O98 1.21 11.17 13.80; O104 4.98 11.70 14.30; H108 4.55 12.31 14.94; Si112 1.38 10.75 15.38; C113 0.00 11.59 16.33; C117 0.88 8.96 15.68; Cl121 2.70 12.63 16.01; O122 3.19 10.05 15.24; H123 3.90 10.62 14.84; H124 3.28 9.17 14.84", "the path's end": "Si81 5.13 12.32 12.83; O98 1.30 11.04 13.91; O104 4.99 11.85 14.38; H108 4.45 13.19 15.22; Si112 1.74 10.30 15.32; C113 1.54 11.53 16.68; C117 0.76 8.76 15.59; Cl121 3.96 14.31 15.76; O122 3.36 9.96 15.21; H123 4.37 11.12 14.66; H124 3.68 9.15 14.77"}, "notes_on_the_results": {"doubts": ["The path's start lies 0.46 eV above the adsorbed complex. No path up to it was converged, so a higher saddle may lie there. Or a much easier way may start from that complex."]}, "run_times": ["search for the lowest product with the learned potential PET-MAD and D3(BJ), 2 runs (123 to 124 atoms): 660 to 840 s each on 16 vCPUs (AMD EPYC).", "first guesses at the step's saddles with the learned potential PET-MAD and D3(BJ), 2 runs (123 to 124 atoms): 451 to 539 s each on 16 vCPUs (AMD EPYC).", "relaxations with a learned potential, and not DFT, 3 runs (121 to 124 atoms): 23 to 52 s each on one shared H100.", "checks of the proposed structures with the learned potential PET-MAD and D3(BJ), 3 runs (123 to 124 atoms): 46 to 187 s each on 8 vCPUs (AMD EPYC, Intel Xeon).", "search for the step's paths with the learned potential PET-MAD and D3(BJ) (124 atoms): 9,841 s on 16 vCPUs (AMD EPYC).", "searches for saddles and their ends with a learned potential, and not DFT, 3 runs (124 atoms): 26 to 232 s each on one shared H100.", "single points of a molecule or a capped cluster in HSE06-D3(BJ), ωB97M-V, r²SCAN+rVV10, in a triple-zeta basis, in PySCF, 7 runs (2 to 21 atoms): 9 to 190 s each on 8 vCPUs (AMD EPYC).", "CCSD(T) of a molecule or a capped cluster in a triple-zeta basis, with MP2 in a quadruple-zeta one, in PySCF, 5 runs (18 to 21 atoms): 203 to 796 s each on 16 vCPUs (AMD EPYC, Intel Xeon).", "CCSD(T) of a molecule or a capped cluster in a triple-zeta basis, with MP2 in a quadruple-zeta one, in PySCF, 2 runs (2 to 3 atoms): 7 to 9 s each on 8 vCPUs (AMD EPYC)."]}